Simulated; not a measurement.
{"formula": "LaMg11Ni", "space_group": "C2/m", "property": "relaxed structure and formation energy", "method": {"name": "r²SCAN", "program": "dft", "known_error": "On alloys and other crystals with few anions or none in our tests, it missed measured formation enthalpies by 0.05 eV per atom and volumes by 1.5% on average. Its competing phases and elements may have used one too. Put on one zero, their energies agreed within 0.13 meV per atom in nine of ten, but about one magnetic run in fifty ended in another state."}, "notes": ["A learned potential took the relaxation's first steps, and DFT finished it. No distortion of lower symmetry was looked for, except any that an order of spins or orbitals brings, so the crystal may be unstable against one.", "The hull is built from a list of measured and predicted phases of these elements, in the same method. Most of those were relaxed by a learned potential and then loosely by DFT, which in a few left the potential's cell as it was.", "In our tests the cohesive energies of 22 transition metals missed by 0.4 eV per atom on average, and a compound carries its elements' errors in proportion.", "The states at the Fermi level are averaged over about 0.1 eV.", "A label such as Mg1 counts that element's sites, in the structure's order.", "The formation energy is relative to double hcp La, hcp Mg and ferromagnetic fcc Ni.", "Our list of phases has no other structure of this formula, so none was compared."], "values": {"formation_energy_eV_per_atom": -0.063, "energy_above_hull_meV_per_atom": 33, "cohesive_energy_eV_per_atom": 2.17, "band_gap_eV": 0.0, "states_at_fermi_level_per_eV_per_atom": 0.51, "unenhanced_sommerfeld_coefficient_mJ_per_K2_per_mol_of_atoms": 1.19, "density_g_per_cm3": 2.64, "volume_Å3_per_atom": 22.47, "magnetic_order": "none", "dimensions_of_bonding": 3, "is_polar": false, "nearest_neighbours_Å": {"Mg–Ni": 2.76, "Mg–Mg": 2.83, "La–Mg": 3.54}, "neighbours": {"La": "18 Mg at 3.54 to 3.87 Å and 2 Ni at 3.89 Å", "Mg1": "2 Ni at 2.83 Å, 8 Mg (4 at 2.92 and 4 at 2.99 Å) and 2 La at 3.82 Å [icosahedron]", "Mg2": "10 Mg at 2.83 to 3.24 Å and 2 La at 3.87 Å [icosahedron]", "Mg3": "1 Ni at 2.76 Å, 9 Mg at 2.92 to 3.43 Å and 2 La at 3.54 and 3.63 Å [distorted icosahedron]", "Mg4": "1 Ni at 2.97 Å, 12 Mg at 2.98 to 3.67 Å and 1 La at 3.56 Å", "Ni": "10 Mg (4 at 2.76, 2 at 2.83 and 4 at 2.97 Å) and 2 La at 3.89 Å [icosahedron]"}, "lowest_mixture_of_other_formulas": [{"formula": "La2Mg17", "space_group": "P6_3/mmc", "share_of_atoms": 0.626, "formation_energy_eV_per_atom": -0.093, "structure_is_from": "the Materials Project"}, {"formula": "Mg2Ni", "space_group": "P6_222", "share_of_atoms": 0.231, "formation_energy_eV_per_atom": -0.123, "structure_is_from": "the Materials Project"}, {"formula": "LaMg12", "space_group": "I4/mmm", "share_of_atoms": 0.143, "formation_energy_eV_per_atom": -0.069, "structure_is_from": "the Materials Project"}], "energy_above_that_mixture_meV_per_atom": 33}, "structure": {"cell": {"a": 5.659, "b": 14.401, "c": 7.634, "beta": 110.09}, "sites": [["La", "2a", 0, 0, 0], ["Mg", "2c", 0, 0, 0.5], ["Mg", "4e", 0.25, 0.25, 0], ["Mg", "8j", 0.095, 0.3973, 0.2263], ["Mg", "8j", 0.1898, 0.1691, 0.3624], ["Ni", "2d", 0, 0.5, 0.5]], "relaxed_in": "r²SCAN", "before_relaxation": {"source": "a calculated one from the Alexandria database", "space_group": "C2/m", "cell": {"a": 5.614, "b": 14.488, "c": 7.68, "beta": 109.86}, "sites": [["La", "2a", 0, 0, 0], ["Mg", "2c", 0, 0, 0.5], ["Mg", "4e", 0.25, 0.25, 0], ["Mg", "8j", 0.0946, 0.3978, 0.2244], ["Mg", "8j", 0.1894, 0.1693, 0.3631], ["Ni", "2d", 0, 0.5, 0.5]]}}, "notes_on_the_results": {"notes": ["The relaxed crystal is itself among the listed phases, one from Alexandria.", "No lower state came from starting with parallel or opposed spins."]}, "run_times": {"relaxation_and_ground_state": ["The learned potential PET-OMat, first guess at the structure, which DFT may not use (13 atoms): 8 s on 4 vCPUs (Intel Xeon).", "r²SCAN single point, 2 runs (13 atoms): 17 s (120 k-points, light settings) and 24 s (36 k-points, spin-polarised) on 4 vCPUs (AMD EPYC).", "r²SCAN single point, 9 runs: from 7 s (13 atoms, 160 k-points, light settings) to 26 s (26 atoms, 80 k-points, spin-polarised, light settings) on 16 vCPUs (AMD EPYC), summing to 2.5 min.", "r²SCAN relaxation (13 atoms, 160 k-points, 4 steps): 21 s on 16 vCPUs (AMD EPYC).", "r²SCAN single point with band energies (13 atoms, 192 k-points, bands at 243 k-points): 21 s on 16 vCPUs (AMD EPYC).", "Together these used 54 vCPU-minutes."]}}